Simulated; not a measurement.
{"formula": "CsK2AgS2", "space_group": "Pnnm", "property": "effective masses", "method": {"name": "r²SCAN+rVV10 without spin–orbit coupling or phonons, as the bare bands' conductivity masses, averaged over each edge's carriers at 300 K", "program": "The DFT code and BoltzTraP2 26.3.1", "known_error": "In our tests against HSE06 with spin–orbit coupling, r²SCAN's mean masses were 8% off for the electrons of 12 semiconductors and 13% off for the holes of nine, which were mostly too light."}, "notes": ["A carrier's mass is the harmonic mean over directions.", "The distance to the next band is the least at one k-point, among the states within 0.1 eV of the edge.", "Spin–orbit coupling splits a degenerate valence top, and can make the holes' density-of-states mass lighter.", "Coordinates of k are in the reciprocal axes of the conventional cell.", "The remaining notes are on the crystal's structure and ground state.", "r²SCAN+rVV10 puts Cu's and Ag's filled d levels too high, so such a compound's gap is typically 0.6 to 1.1 eV too narrow, and can close."], "structure": {"cell": {"a": 8.02, "b": 8.209, "c": 5.698}, "sites": [["Cs", "2a", 0, 0, 0], ["K", "4g", 0.3772, 0.2507, 0], ["Ag", "2c", 0, 0.5, 0], ["S", "4g", 0.2572, 0.6334, 0]], "relaxed_in": "r²SCAN+rVV10", "starting_structure": "a calculated one from the Alexandria database"}, "values": {"electron_mass_mₑ": 0.58, "electron_masses_by_direction_mₑ": {"along a": 0.42, "along b": 0.61, "along c": 0.86}, "electron_density_of_states_mass_mₑ": 0.58, "effective_density_of_conduction_states_at_300_K_per_cm3": 1.1e+19, "conduction_bottom_at": "Γ", "distance_to_the_next_conduction_band_eV": 1.04, "hole_mass_mₑ": 2.5, "hole_masses_by_direction_mₑ": {"along a": 1.6, "along b": 1.9, "along c": 16}, "hole_density_of_states_mass_mₑ": 6.1, "effective_density_of_valence_states_at_300_K_per_cm3": 3.8e+20, "valence_top_at": "zone-boundary point k = (0.5, 0.5, 0)", "distance_to_the_next_valence_band_eV": 0.0}, "ground_state": {"method": "r²SCAN+rVV10", "program": "dft", "energy_above_hull_meV_per_atom": 0, "magnetic_order": "none"}, "notes_on_the_results": {"notes": ["Two bands meet at the valence top, to within 5 meV."]}, "run_times": {"this_property": ["r²SCAN+rVV10 single point with band energies, 6 runs (12 atoms, 24 k-points): from 7 s (bands at 36 k-points) to 23 s (bands at 216 k-points) on 16 vCPUs (Intel Xeon), summing to 95 s.", "r²SCAN+rVV10 single point with band energies (12 atoms, 24 k-points, bands at 1 k-point): 11 s on 4 vCPUs (Intel Xeon).", "BoltzTraP2, band interpolation and Boltzmann transport (12 atoms, 6 bands, 507 irreducible k-points): 11 s on 4 vCPUs (AMD EPYC).", "Together these used 27 vCPU-minutes."]}}